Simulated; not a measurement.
{"material": "amorphous B₆₀H₂₈Si₁₂ at 1.875 g/cm³", "family": "covalent amorphous films", "design": {"base": "B", "second": "H", "second_percent": 28, "third": "Si", "third_percent": 12, "fourth": null, "fourth_percent": 0, "packing": 88}, "nominal_atomic_percent": {"B": 60.0, "H": 28.0, "Si": 12.0}, "method": "One cell of this glass, which learned potentials quenched from the melt and DFT then relaxed. One cell's values scatter about the glass's. Springs hindered gas molecules from forming while it was hot, and where there is Si they also hinder any O from bonding to C or H. The density is an input. So fast a quench leaves far more dangling bonds than a real film has, and the composition may really crystallise or unmix. VASP then calculated the cells in r²SCAN+rVV10 at one k-point, without spin. A cell counts as relaxed if no force is over 0.15 eV/Å. A learned potential proposes how the ions follow a strain or a field, and directions in which it slides are pinned. That can leave one cell's modulus a fifth too high. The moduli are Voigt's averages, an upper bound. Neighbours are counted within 0.4 Å of the sum of their covalent radii but not across four-membered rings, and their means are over the atoms other than hydrogen. The mean bond length averages each kind of bond's median, and leaves out bonds to hydrogen. The formation energy is from the elements' crystals and molecules, whose runs had their own cutoff and k-meshes, with no correction. The electrons' responses are plain r²SCAN's. The spectrum is of independent electrons on a finer mesh, with the empty bands raised by HSE06's shift. The index is at 633 nm, from ε∞ in a finite field, with that spectrum's dispersion. A defect's absorption can pull a cell's index below √ε∞.", "check_against_measurements": {"summary": "Against measurements on deposited films, at their measured densities, this method's mean error, and its root-mean-square error in a change, were: Young's modulus 15% high and 31% (9 cases, and 4 with no value); index 31% high and 76% (10 cases, and 7 with no value); dielectric constant κ 4% low and 23% (13 cases, and 1 with no value). Over amorphous materials of all sorts, they were 1% high and 2% for 50 bond lengths, and 1% high and 13% for 53 coordination numbers. The index did no better than predicting no change. No formation energy or thermal conductivity was compared.", "properties": {"Young's modulus": {"bar": "missed, with an error in a change of 31%, against a bar of 22% and 143% for predicting no change", "least_change_taken_as_resolved": "37%"}, "dielectric constant κ": {"bar": "missed, with an error in a change of 23%, against a bar of 15% and 40% for predicting no change", "least_change_taken_as_resolved": "27%"}, "mean bond length": {"bar": "missed, with an error in a change of 2.7% among films, against a bar of 2% and 22% for predicting no change", "least_change_taken_as_resolved": "4%"}, "mean coordination number": {"bar": "missed, with an error in a change of 13% (15% among films), against a bar of 10% and 69% for predicting no change", "least_change_taken_as_resolved": "17%"}}, "failed": {"refractive index": "an error in a change of 76%, against a bar of 3.5% and 18% for predicting no change"}}, "atoms_in_the_cell": {"B": 75, "H": 35, "Si": 15}, "density_g_per_cm3": 1.875, "youngs_modulus_gpa": 134.657, "mean_coordination": 5.7, "mean_bond_length_angstrom": 1.85, "formation_energy_ev_per_atom": 0.096, "pressure_gpa": 1.236, "static_dielectric_constant": 9.964, "refractive_index": 2.957, "bulk_modulus_gpa": 84.617, "shear_modulus_gpa": 54.527, "electronic_dielectric_constant": 7.79, "hse06_gap_between_levels_at_gamma_ev": 1.042, "failures": [], "structure_from_the_learned_potential": {"cubic_cell_side_angstrom": 10.392, "positions_angstrom": {"B": [[2.715, 10.123, 0.076], [9.232, 3.486, 3.56], [3.042, 5.74, 7.347], [4.338, 1.845, 9.262], [2.418, 4.664, 5.958], [7.765, 9.742, 3.912], [6.372, 6.435, 8.887], [6.655, 6.911, 1.992], [5.238, 7.395, 9.835], [3.875, 7.167, 6.445], [6.348, 0.731, 6.039], [1.367, 5.4, 7.26], [6.873, 3.64, 5.43], [1.804, 7.205, 7.367], [7.742, 0.649, 6.983], [8.769, 7.599, 10.266], [4.224, 0.609, 0.197], [8.842, 5.085, 4.086], [1.826, 0.423, 9.133], [9.508, 9.979, 4.407], [7.726, 1.773, 5.642], [7.171, 5.176, 9.984], [6.037, 5.152, 1.058], [1.497, 2.13, 9.553], [8.778, 8.442, 4.682], [8.145, 4.827, 5.652], [1.858, 8.186, 4.584], [5.275, 5.646, 9.984], [1.433, 0.912, 0.408], [8.368, 3.295, 6.296], [0.313, 6.538, 6.552], [0.676, 5.087, 5.658], [8.819, 5.871, 0.175], [5.962, 8.134, 0.838], [7.111, 4.979, 4.259], [7.936, 4.343, 2.783], [9.569, 1.891, 3.083], [3.527, 8.019, 4.84], [8.064, 6.497, 9.128], [6.243, 9.852, 4.867], [5.067, 6.651, 1.036], [8.274, 8.309, 6.345], [7.676, 5.444, 1.464], [2.777, 1.719, 8.429], [8.476, 6.978, 1.487], [7.517, 2.423, 0.866], [6.994, 7.984, 9.649], [2.538, 8.477, 6.19], [5.976, 1.999, 3.245], [6.679, 3.476, 3.654], [3.604, 0.233, 8.994], [2.929, 1.037, 1.283], [1.744, 5.202, 4.32], [6.691, 1.208, 1.818], [5.503, 2.76, 8.418], [6.858, 0.994, 4.335], [4.1, 5.355, 6.071], [8.449, 1.411, 1.873], [7.094, 8.39, 5.031], [9.299, 0.57, 5.892], [6.87, 9.448, 6.545], [2.708, 6.699, 3.879], [0.858, 8.093, 6.011], [9.716, 4.051, 5.287], [9.832, 9.13, 5.938], [8.576, 1.03, 4.24], [4.363, 6.542, 4.774], [0.864, 6.705, 4.734], [8.77, 9.77, 7.163], [3.457, 5.124, 4.455], [2.179, 2.548, 0.72], [3.947, 2.308, 0.579], [8.979, 3.017, 1.841], [7.624, 8.382, 0.916], [3.041, 3.046, 9.597]], "H": [[1.369, 4.538, 3.404], [6.082, 9.104, 7.354], [1.71, 3.343, 1.47], [5.343, 1.086, 6.548], [1.543, 8.965, 3.75], [7.797, 5.711, 6.465], [2.509, 5.748, 10.15], [2.792, 2.332, 3.793], [10.392, 10.011, 3.629], [4.688, 7.669, 7.135], [4.051, 6.683, 1.633], [1.066, 10.177, 8.47], [9.578, 7.165, 2.158], [9.359, 3.631, 9.149], [4.371, 7.947, 9.255], [3.905, 4.309, 3.715], [2.775, 9.537, 6.671], [6.122, 6.297, 7.731], [2.917, 0.729, 2.43], [4.441, 2.589, 5.51], [2.583, 3.431, 6.087], [4.101, 9.856, 8.248], [7.597, 9.452, 2.779], [9.8, 3.5, 1.135], [8.194, 3.415, 7.482], [0.422, 0.569, 0.924], [4.77, 1.876, 3.438], [6.998, 8.943, 8.964], [2.667, 6.815, 2.702], [0.322, 1.571, 3.041], [1.748, 7.648, 8.471], [9.847, 5.294, 0.079], [2.625, 8.979, 0.409], [9.738, 8.23, 9.978], [0.931, 4.802, 8.193]], "Si": [[2.21, 1.902, 6.543], [8.637, 0.572, 8.824], [3.509, 1.382, 4.665], [7.172, 3.237, 9.495], [10.118, 2.398, 8.733], [5.27, 3.701, 6.57], [10.298, 2.22, 6.383], [6.218, 6.774, 4.049], [8.842, 6.701, 7.288], [9.55, 6.875, 3.793], [3.451, 5.028, 9.247], [4.479, 9.64, 3.978], [5.351, 9.976, 1.498], [5.578, 3.13, 1.512], [8.073, 10.372, 0.653]]}}, "structure_relaxed_by_dft": {"cubic_cell_side_angstrom": 10.392, "positions_angstrom": {"B": [[3.044, 10.195, 0.294], [9.407, 3.536, 3.564], [3.024, 5.788, 7.36], [4.315, 1.98, 9.25], [2.426, 4.686, 5.964], [7.784, 9.768, 3.891], [6.373, 6.368, 8.92], [6.678, 6.88, 1.948], [5.183, 7.312, 9.825], [3.989, 7.14, 6.408], [6.324, 0.761, 5.988], [1.362, 5.422, 7.266], [6.844, 3.566, 5.369], [1.659, 7.167, 7.421], [7.714, 0.684, 7.037], [8.766, 7.642, 10.237], [4.462, 0.892, 0.333], [8.852, 5.078, 4.022], [2.005, 0.278, 9.317], [9.517, 9.993, 4.403], [7.668, 1.808, 5.615], [7.319, 5.146, 10.005], [6.131, 5.191, 1.03], [1.464, 1.959, 9.624], [8.779, 8.427, 4.658], [8.105, 4.812, 5.566], [1.857, 8.131, 4.635], [5.173, 5.619, 10.014], [1.582, 0.831, 0.566], [8.367, 3.306, 6.248], [0.247, 6.484, 6.547], [0.67, 5.078, 5.657], [8.934, 5.942, 0.13], [5.909, 8.111, 0.837], [7.118, 4.835, 4.14], [8.008, 4.351, 2.702], [9.594, 1.916, 3.054], [3.514, 7.995, 4.897], [8.054, 6.476, 9.097], [6.218, 9.864, 4.803], [5.06, 6.608, 1.02], [8.24, 8.259, 6.284], [7.76, 5.439, 1.4], [2.78, 1.622, 8.502], [8.537, 6.992, 1.441], [7.24, 1.991, 0.554], [6.948, 7.959, 9.62], [2.556, 8.359, 6.309], [5.92, 1.914, 3.024], [6.637, 3.391, 3.445], [3.807, 0.297, 9.128], [3.048, 1.214, 1.376], [1.742, 5.153, 4.329], [6.029, 1.015, 1.397], [5.404, 2.895, 8.348], [6.864, 1.065, 4.291], [4.112, 5.384, 6.072], [8.619, 1.547, 1.636], [7.062, 8.388, 4.943], [9.333, 0.624, 5.914], [6.822, 9.46, 6.5], [2.715, 6.69, 3.895], [0.857, 8.045, 6.029], [9.719, 4.039, 5.28], [9.816, 9.071, 5.913], [8.617, 1.038, 4.229], [4.383, 6.514, 4.743], [0.848, 6.672, 4.753], [8.613, 9.767, 6.9], [3.429, 5.124, 4.431], [2.129, 2.562, 0.737], [3.891, 2.52, 0.574], [8.993, 3.13, 1.921], [7.572, 8.36, 0.854], [2.926, 3.051, 9.58]], "H": [[1.355, 4.477, 3.419], [6.051, 9.085, 7.303], [1.587, 3.35, 1.444], [5.315, 1.12, 6.496], [1.564, 8.948, 3.82], [7.744, 5.722, 6.354], [2.408, 5.775, 10.127], [2.706, 2.323, 3.844], [0.02, 9.995, 3.634], [4.839, 7.614, 7.07], [4.068, 6.59, 1.658], [1.306, 9.892, 8.744], [9.61, 7.217, 2.138], [9.695, 3.85, 9.062], [4.309, 7.863, 9.245], [3.909, 4.308, 3.7], [2.799, 9.419, 6.807], [6.116, 6.158, 7.772], [3.16, 0.991, 2.519], [4.416, 2.606, 5.488], [2.587, 3.455, 6.237], [4.377, 9.922, 8.426], [7.657, 9.49, 2.745], [9.717, 3.561, 1.07], [8.237, 3.378, 7.437], [0.638, 0.369, 1.126], [4.77, 1.9, 3.459], [6.952, 8.92, 8.933], [2.649, 6.84, 2.721], [0.336, 1.556, 2.978], [1.541, 7.602, 8.523], [9.999, 5.422, 0.044], [3.025, 9.057, 0.708], [9.683, 8.329, 9.897], [0.957, 4.78, 8.184]], "Si": [[2.244, 1.881, 6.617], [8.206, 1.151, 9.074], [3.469, 1.414, 4.729], [7.026, 3.279, 9.414], [10.137, 2.462, 8.804], [5.252, 3.756, 6.515], [10.351, 2.24, 6.481], [6.214, 6.738, 3.978], [8.804, 6.645, 7.264], [9.575, 6.876, 3.776], [3.358, 5.026, 9.246], [4.382, 9.64, 4.082], [5.031, 9.707, 1.711], [5.557, 3.227, 1.406], [7.783, 10.375, 0.892]]}}, "run_times": ["melt and quenches on learned NEPs in LAMMPS, and an anneal on PET-MAD-S 1.6, 6 runs (125 atoms): 7,344 to 7,762 s each on 4 vCPUs (AMD EPYC).", "r²SCAN+rVV10 relaxation in VASP, 6 runs (125 atoms): 363 to 959 s each on 16 vCPUs (AMD EPYC, Intel Xeon).", "r²SCAN response to a field in VASP, 4 runs (125 atoms): 583 to 1,073 s each on 16 vCPUs (AMD EPYC).", "r²SCAN+rVV10 force constants in VASP, 4 runs (125 atoms): 403 to 610 s each on 16 vCPUs (AMD EPYC, Intel Xeon).", "r²SCAN+rVV10 elastic constants in VASP, 6 runs (125 atoms): 704 to 1,484 s each on 16 vCPUs (AMD EPYC).", "HSE06 levels in VASP, 4 runs (125 atoms): 58 to 87 s each on 16 vCPUs (AMD EPYC).", "r²SCAN optical spectrum in VASP, 4 runs (125 atoms): 275 to 445 s each on 16 vCPUs (AMD EPYC)."]}